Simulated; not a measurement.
{"formula": "ScAs", "space_group": "P6_3/mmc", "property": "orbital make-up of the electronic states", "method": {"name": "r²SCAN, with Löwdin's projections of the states", "program": "our DFT code", "known_error": "In our tests on 61 crystals, our DFT code and VASP agreed within 0.05 eV on a centre and 1 point on a share nine times in ten, but another choice of orbitals often changes a share by 10 to 60% of itself, and typically moves a centre by 0.1 eV, or by 0.3 for an early metal's d and 0.7 for a metal's p."}, "notes": ["Our DFT code projects the states on free atoms' orbitals, made orthogonal by Löwdin's method, and our own script averages over energy, so counts and shares are approximate.", "A shell's centre is the mean energy of the middle 80% of its filled states, over all its element's atoms, and its marks are the means around their 10% and 90% points. Its count includes its share of the bonds, so a formally empty shell has one too.", "Energies are from the Fermi level, and states are counted down to −17 eV. A shell may have gaps between its marks, so its centre is a mean and needn't be a level. Weight in a distant band can pull a mark far out, and the centre too.", "Densities of states are of both spins, and are converged to about 5%, except beside narrow peaks and in dips. Those at the Fermi level are averaged over about 0.1 eV, so beside a steep edge they take in its tail.", "The rest of the states lies in shells that aren't named, such as most elements' outer s, or in no orbital, as between the atoms. Most metals' empty p shells aren't projected on, so their neighbours' counts and shares take in part of that weight.", "The d shell of Sc is wide enough to take in part of the neighbours' states, so its weight in the filled states and at the Fermi level can be too high."], "structure": {"cell": {"a": 3.847, "c": 6.591}, "sites": [["Sc", "2a", 0, 0, 0], ["As", "2c", "1/3", "2/3", 0.25]], "relaxed_in": "r²SCAN", "starting_structure": "a calculated one from the Alexandria database"}, "values": {"filled_shells": {"Sc 3d": {"electrons_per_atom": 1.7, "centre_eV": null, "lower_mark_eV": null, "upper_mark_eV": -1.2}, "As 4s": {"electrons_per_atom": 1.6, "centre_eV": -10.67, "lower_mark_eV": -11.3, "upper_mark_eV": -9.8}, "As 4p": {"electrons_per_atom": 4.1, "centre_eV": -2.61, "lower_mark_eV": -4.2, "upper_mark_eV": -1.4}}, "states_at_the_fermi_level_per_eV_per_atom": 0.12, "mean_states_per_eV_per_atom_in_ranges_from_the_fermi_level": {"−1.5 to 0 eV": 0.26, "−0.3 to 0 eV": 0.072, "0 to 0.3 eV": 0.22, "0 to 1.5 eV": 0.5}, "shares_at_the_fermi_level_percent": {"Sc 3d": 75, "As 4p": 20, "the rest": 4}, "states_at_the_fermi_level_per_eV_per_atom_of_its_element": {"Sc 3d": 0.18, "As 4s": 0.0, "As 4p": 0.048}}, "ground_state": {"method": "r²SCAN", "program": "our DFT code", "energy_above_hull_meV_per_atom": 83, "magnetic_order": "none"}, "notes_on_the_results": {"notes": ["Part of Sc 3d lies far down, among the s bands, which pull its lower mark down to −7.5 eV, and can pull its centre too, which comes out at −2.48 eV, so neither is given as a value.", "Within 1.5 eV of the Fermi level the density of states, per eV and atom and averaged over about 0.1 eV, is highest (0.97) at +1.40 eV. Within 1.5 eV of the Fermi level it is lowest (0.063) at −0.20 eV.", "The remaining notes are on the crystal's structure and ground state.", "The crystal lies 83 meV per atom above another structure of this formula, a measured one (COD 1527138) in space group Fm-3m."]}, "run_times": {"this_property": ["Our DFT code, r²SCAN single point with density of states (4 atoms, 726 k-points, 4,000-point k-mesh for the density of states): 23 s on 4 vCPUs (Intel Xeon)."]}}